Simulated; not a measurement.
{"formula": "CoV2O6·2H2O", "space_group": "Pnma", "property": "altermagnetism and spin splitting", "method": {"name": "r²SCAN+U (U = 2.3 eV on Co and 1 eV on V)", "program": "dft", "known_error": "Its classing of a given order agreed with a second analysis for all 137 antiferromagnets in our tests, so it is as sure as the calculated order and structure."}, "notes": ["These values belong to the calculated collinear order, which may well not be the real one, and another order would have others.", "In the calculated order, spins are opposed in all of the Co–Co pairs at 5.43 Å and in none at 5.59 Å. The real crystal's pattern can be another.", "The remaining notes are on the crystal's structure and ground state.", "In our tests on oxides, the gap in r²SCAN with a U missed measured ones by 0.5 eV on average, and was about as often too wide as too narrow.", "r²SCAN+U can choose the wrong magnetic order, or give one to a crystal that really has none."], "caution": "Some of these results are doubtful; see the notes after them.", "values": {"is_altermagnet": false, "largest_spin_moment_within_a_sphere_μB": 2.61, "best_other_order_less_best_altermagnet_meV_per_magnetic_atom": -0.5}, "structure": {"cell": {"a": 5.59, "b": 10.695, "c": 11.789}, "sites": [["Co", "4c", 0.0174, 0.25, 0.0394], ["V", "8d", 0.1917, 0.5301, 0.1736], ["O", "4c", 0.1922, 0.25, 0.3739], ["O", "4c", 0.3456, 0.25, 0.9476], ["O", "8d", 0.0048, 0.0703, 0.7113], ["O", "8d", 0.1198, 0.6131, 0.0624], ["O", "8d", 0.1662, 0.1204, 0.1447], ["H", "4c", 0.0429, 0.25, 0.4157], ["H", "4c", 0.161, 0.25, 0.2933], ["H", "8d", 0.1138, 0.678, 0.4006]], "relaxed_in": "r²SCAN+U (U = 2.3 eV on Co and 1 eV on V)", "starting_structure": "a measured one from the Crystallography Open Database"}, "ground_state": {"method": "r²SCAN+U", "program": "dft", "energy_above_hull_meV_per_atom": 0, "magnetic_order": "antiferromagnetic", "kind_of_order_is_decided_in_this_method": false}, "notes_on_the_results": {"notes": ["It isn't an altermagnet, since an inversion takes one spin's atoms to the other's, which makes the two spins' bands the same at every k-point. Of the orders that were searched, the best altermagnet lies within 0.5 meV per Co of it, which is too close to rank. That compares the best order of each sort on the structure and k-points of the search's rougher runs, and so leaves out what each gains by relaxing.", "The remaining notes are on the crystal's structure and ground state.", "The magnetic order is undecided, since the lowest states are too close to rank with confidence.", "The gap depends on the order: in r²SCAN+U and on the same k-points, another state, with a net moment of 1.5 μB per formula unit, has a gap that is 0.07 eV narrower."]}}